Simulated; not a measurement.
{"material": "amorphous SiO₂/largely crystalline HfO₂ with an oxide layer of 75% Dy and 25% Na", "family": "dipole layers between amorphous silica and largely crystalline hafnia", "design": {"dopant": "Na", "codopant": "Dy", "share": 75}, "added_cations_1e14_per_cm2": {"Dy": 5.44, "Na": 1.81}, "method": "Learned potentials made this structure. NEP89 quenched the two films, and PET-MAD relaxed them, and then, with every mass set to 25 u, melted the middle of the stack at 5000 K, held it at 3200 K for 4.5 ps, cooled it to 1400 K in 9 ps and then to 100 K, and relaxed it. r²SCAN in our DFT code at 500 eV (PAW, Γ point, dipole correction) then relaxed it for up to 12 steps, towards 0.12 eV/Å. Atoms tagged 0 stayed where the potentials put them, and those tagged 2 moved as one body. The undoped stacks' and crystalline oxides' values were calculated beforehand in our DFT code, with the same PAW files. A threshold shift is the vacuum step of a blank, which is the same stack with a layer of HfO₂, less this stack's. The learned potential is poor for open 4f shells, so it melted Y in place of Dy, and only the DFT relaxation tells the two apart. There Dy is trivalent, with its 4f electrons held in the core, so their levels are left out of the gap.", "check_against_measurements": "This method missed its check: for six elements, differences between mean shifts were 0.32 V off, where 0.25 was allowed and predicting no change gives 0.44. That supports a large change's direction, and not its size. The other quantities are unchecked. Measured with Dy alone, in other stacks: about −0.25 V from a 1 nm cap, of which an unknown share reached the interface (Van Elshocht et al., Journal of Vacuum Science and Technology B 27, 209, 2009). No measured shift was compared for Na.", "limits": "There is no silicon channel, gate metal or fixed charge, and the layer was put at the interface by hand. The potentials have no explicit long-range electrostatics. PET-MAD's energies favour large dipoles more than r²SCAN's do, so it probably exaggerates differences between layers. The slab's free faces can set its gap. The melt's height is fixed by an assumed volume for each oxide, which the added thickness mostly repeats.", "note": "This is one small glass. Its step scatters from glass to glass by 0.6 to 1.2 V, depending on the layer, so only the mean of many is a prediction. A state's shares are as our DFT code divides it among the atoms, and another division would give other shares.", "caution": "Some of these results are doubtful; see the notes after them.", "zero_of_the_shifts": "The blank only adds HfO₂ to HfO₂, which should shift nothing, yet its vacuum step lies 0.26 ± 0.05 V from that of the stack with no layer, for an unknown cause. So the zero of these shifts is unsure by about that much, and those from the blank were mostly more negative than the measured ones.", "threshold_shift_of_all_cells_V": {"mean": -0.84, "standard_error": 0.089, "cells": 127, "mean_from_the_stack_with_no_layer": -0.579}, "r2SCAN": {"vacuum_step_hafnia_less_silica_eV": -2.323, "slab_gap_eV": 3.315, "highest_filled_state_shares": {"O": 0.95, "Si": 0.04, "Hf": 0.0, "Dy": 0.0, "Na": 0.0}, "lowest_empty_state_shares": {"O": 0.48, "Si": 0.0, "Hf": 0.48, "Dy": 0.02, "Na": 0.01}, "threshold_shift_V": 0.494, "largest_force_left_eV_per_angstrom": 0.062, "dopants": {"Dy": {"effective_coordination_number": 5.31, "oxygen_bond_angstrom": 2.262, "share_of_its_oxygens_on_Si": 0.6, "share_of_its_oxygens_on_Hf": 0.44}, "Na": {"effective_coordination_number": 3.52, "oxygen_bond_angstrom": 2.434, "share_of_its_oxygens_on_Si": 0.88, "share_of_its_oxygens_on_Hf": 0.12}}, "Si_O_Si_bridges": 41, "oxygens_on_one_Si": 14, "O_O_bonds": 0}, "structure_from_the_learned_potentials": {"cell_angstrom": [10.5, 10.5, 29.0], "elements": "O O Si O O Si O O O O Si Si O Si O O Si Si Si O Si O O O Si Si O O O O Si Si O O O O Si O O O O O Si O Si Si O Si O O O O Si O O O O O O O O Si O Si Si Si O O Si O O O O O Hf O O O O O O Hf Hf Hf Hf O Hf Hf O O O O O O O Hf O Hf O O O O O O Hf O Hf Hf O O Hf O Hf O O O O O Hf Hf Hf O O Hf O O O Hf O O O Hf Hf O O Hf O O O O Hf Hf O O Dy O O Dy Dy O O O Dy O Dy O O O Na Dy O Na", "tags": "100111001101111001110010100101000110100000010100001100010110011111110101211221212111122111112222212112211222112221221111111122221112212212112222111111111111111111", "positions_angstrom": [[8.578, 3.108, 12.457], [4.109, 6.675, 7.503], [1.584, 4.051, 8.026], [9.924, 10.235, 11.912], [5.669, 6.247, 11.554], [1.056, 4.286, 11.07], [2.352, 7.379, 5.75], [8.678, 5.124, 7.643], [2.468, 1.048, 10.155], [8.878, 3.717, 9.744], [1.629, 8.667, 6.47], [4.273, 9.341, 14.667], [1.991, 6.835, 15.171], [0.894, 8.65, 9.548], [8.731, 1.378, 10.381], [1.655, 8.47, 8.096], [7.398, 9.168, 8.559], [1.571, 8.311, 14.822], [9.269, 10.372, 10.437], [2.292, 2.012, 13.235], [3.836, 0.393, 6.328], [2.869, 3.189, 7.558], [1.197, 8.751, 13.33], [0.127, 3.354, 7.862], [3.047, 3.431, 13.141], [7.943, 5.652, 6.279], [7.91, 9.407, 5.459], [10.438, 5.413, 11.403], [6.96, 10.434, 7.639], [10.254, 7.535, 10.006], [5.672, 6.67, 7.923], [6.789, 10.482, 6.018], [5.194, 10.15, 5.778], [1.974, 8.778, 10.714], [6.48, 9.264, 12.518], [5.534, 3.272, 6.684], [9.391, 6.624, 11.056], [0.074, 8.82, 5.982], [6.182, 8.06, 8.618], [6.534, 6.389, 6.591], [7.602, 4.289, 5.407], [2.514, 9.981, 6.076], [3.943, 3.288, 6.328], [4.774, 2.244, 9.859], [9.007, 8.393, 6.185], [5.399, 10.316, 12.031], [3.984, 0.674, 7.933], [2.973, 6.073, 6.497], [8.116, 2.613, 7.31], [3.692, 1.853, 5.574], [0.34, 2.823, 11.212], [1.73, 4.427, 9.612], [9.042, 3.619, 8.157], [3.614, 4.779, 5.674], [7.008, 1.477, 5.374], [4.527, 3.32, 12.438], [8.846, 6.849, 5.632], [8.866, 7.327, 12.441], [4.505, 7.816, 14.212], [8.65, 8.45, 7.783], [5.913, 5.393, 8.891], [3.913, 0.877, 9.549], [10.487, 10.038, 9.418], [9.207, 2.781, 11.027], [5.414, 2.742, 11.227], [6.513, 5.445, 10.438], [8.012, 6.078, 10.383], [6.505, 3.858, 10.894], [7.038, 2.917, 6.144], [7.927, 9.527, 10.035], [1.665, 5.462, 7.248], [6.062, 1.388, 12.044], [0.446, 5.963, 23.62], [9.334, 6.112, 19.986], [2.957, 4.324, 19.234], [8.087, 7.704, 21.611], [5.366, 0.709, 21.806], [1.538, 5.91, 19.862], [8.131, 2.452, 23.566], [3.763, 9.443, 19.92], [0.441, 2.463, 23.625], [5.02, 9.361, 18.2], [2.868, 7.488, 19.505], [0.344, 6.122, 18.281], [7.419, 6.862, 16.576], [0.439, 9.465, 23.626], [6.839, 4.203, 23.193], [8.009, 7.79, 19.429], [9.054, 9.463, 19.921], [6.051, 0.66, 18.162], [9.77, 4.152, 18.105], [6.553, 2.22, 15.903], [8.087, 4.201, 21.608], [8.131, 9.449, 23.572], [5.366, 4.208, 21.803], [1.589, 7.714, 23.197], [0.116, 0.711, 21.809], [2.71, 0.961, 19.564], [2.837, 7.72, 21.61], [0.311, 8.93, 15.708], [1.618, 2.708, 19.138], [8.087, 0.7, 21.613], [5.366, 7.712, 21.805], [9.186, 2.32, 19.987], [5.618, 2.571, 17.596], [0.114, 7.713, 21.81], [4.251, 2.459, 22.092], [6.837, 7.704, 23.196], [3.279, 4.117, 14.59], [4.249, 4.004, 17.599], [1.587, 0.713, 23.2], [8.136, 5.948, 23.566], [9.502, 2.458, 22.094], [4.713, 10.256, 10.554], [5.69, 2.457, 23.62], [2.882, 9.465, 23.57], [6.099, 5.911, 15.478], [4.072, 2.461, 19.854], [8.237, 4.371, 19.439], [1.393, 9.934, 17.175], [10.363, 2.037, 18.289], [3.288, 0.189, 17.767], [4.061, 7.658, 17.832], [7.7, 0.528, 19.568], [2.838, 4.211, 21.607], [2.887, 5.964, 23.561], [2.884, 2.466, 23.569], [9.504, 5.957, 22.094], [0.667, 1.222, 16.619], [8.339, 0.443, 14.409], [4.091, 5.906, 19.961], [9.5, 9.46, 22.098], [6.836, 0.704, 23.197], [7.167, 5.888, 18.573], [5.694, 5.957, 23.617], [4.254, 5.96, 22.088], [6.902, 2.982, 18.96], [0.116, 4.208, 21.809], [1.327, 8.041, 18.259], [0.889, 0.266, 18.986], [1.592, 4.211, 23.195], [4.25, 9.461, 22.096], [5.689, 9.456, 23.624], [2.837, 0.718, 21.614], [7.311, 2.156, 13.8], [2.23, 4.496, 12.171], [6.86, 8.465, 17.579], [3.718, 5.746, 15.972], [9.417, 9.072, 13.684], [8.724, 0.762, 17.862], [7.859, 8.116, 15.066], [9.202, 7.213, 17.651], [7.422, 10.378, 16.224], [2.744, 9.419, 15.372], [6.471, 7.227, 13.316], [4.218, 10.267, 13.253], [1.988, 5.18, 17.524], [5.259, 9.847, 15.853], [2.923, 7.023, 11.916], [1.714, 0.175, 11.925], [6.502, 9.292, 19.789], [1.825, 2.603, 15.424]]}, "structure_after_r2SCAN": {"cell_angstrom": [10.5, 10.5, 29.0], "elements": "O O Si O O Si O O O O Si Si O Si O O Si Si Si O Si O O O Si Si O O O O Si Si O O O O Si O O O O O Si O Si Si O Si O O O O Si O O O O O O O O Si O Si Si Si O O Si O O O O O Hf O O O O O O Hf Hf Hf Hf O Hf Hf O O O O O O O Hf O Hf O O O O O O Hf O Hf Hf O O Hf O Hf O O O O O Hf Hf Hf O O Hf O O O Hf O O O Hf Hf O O Hf O O O O Hf Hf O O Dy O O Dy Dy O O O Dy O Dy O O O Na Dy O Na", "tags": "100111001101111001110010100101000110100000010100001100010110011111110101211221212111122111112222212112211222112221221111111122221112212212112222111111111111111111", "positions_angstrom": [[8.672, 3.208, 12.458], [4.109, 6.675, 7.503], [1.584, 4.051, 8.026], [10.008, 10.278, 11.818], [5.64, 6.277, 11.466], [1.066, 4.312, 11.038], [2.352, 7.379, 5.75], [8.678, 5.124, 7.643], [2.615, 1.173, 10.231], [8.885, 3.745, 9.738], [1.629, 8.667, 6.47], [4.286, 9.272, 14.496], [1.987, 6.758, 15.033], [0.901, 8.728, 9.518], [8.711, 1.423, 10.41], [1.655, 8.47, 8.096], [7.398, 9.168, 8.559], [1.578, 8.217, 14.625], [9.293, 10.432, 10.374], [2.3, 2.045, 13.248], [3.836, 0.393, 6.328], [2.869, 3.189, 7.558], [1.22, 8.672, 13.146], [0.127, 3.354, 7.862], [3.068, 3.44, 13.047], [7.943, 5.652, 6.279], [7.91, 9.407, 5.459], [10.435, 5.432, 11.333], [6.96, 10.434, 7.639], [10.273, 7.611, 10.002], [5.672, 6.67, 7.923], [6.789, 10.482, 6.018], [5.194, 10.15, 5.778], [2.02, 8.898, 10.635], [6.511, 9.291, 12.481], [5.534, 3.272, 6.684], [9.408, 6.653, 10.994], [0.074, 8.82, 5.982], [6.182, 8.06, 8.618], [6.534, 6.389, 6.591], [7.602, 4.289, 5.407], [2.514, 9.981, 6.076], [3.943, 3.288, 6.328], [4.965, 2.219, 9.72], [9.007, 8.393, 6.185], [5.441, 10.326, 11.95], [3.984, 0.674, 7.933], [2.973, 6.073, 6.497], [8.116, 2.613, 7.31], [3.692, 1.853, 5.574], [0.377, 2.833, 11.156], [1.767, 4.452, 9.598], [9.042, 3.619, 8.157], [3.614, 4.779, 5.674], [7.008, 1.477, 5.374], [4.458, 3.297, 12.218], [8.846, 6.849, 5.632], [8.871, 7.333, 12.382], [4.522, 7.74, 14.072], [8.65, 8.45, 7.783], [5.913, 5.393, 8.891], [4.0, 0.901, 9.523], [10.489, 10.11, 9.326], [9.243, 2.825, 11.018], [5.474, 2.747, 11.125], [6.532, 5.46, 10.406], [8.019, 6.118, 10.333], [6.57, 3.89, 10.92], [7.038, 2.917, 6.144], [7.953, 9.561, 10.02], [1.665, 5.462, 7.248], [6.077, 1.403, 12.006], [0.552, 5.888, 23.313], [9.448, 6.027, 19.679], [3.045, 4.268, 18.924], [8.192, 7.629, 21.304], [5.471, 0.634, 21.499], [1.638, 5.835, 19.55], [8.236, 2.377, 23.258], [3.851, 9.369, 19.633], [0.546, 2.388, 23.318], [5.107, 9.285, 17.933], [2.956, 7.422, 19.211], [0.454, 6.056, 17.964], [7.543, 6.813, 16.323], [0.544, 9.391, 23.319], [6.944, 4.128, 22.886], [8.096, 7.751, 19.155], [9.168, 9.382, 19.612], [6.133, 0.571, 17.932], [9.839, 4.057, 17.772], [6.58, 2.163, 15.782], [8.192, 4.126, 21.3], [8.236, 9.374, 23.264], [5.471, 4.134, 21.496], [1.694, 7.639, 22.89], [0.221, 0.636, 21.502], [2.778, 0.894, 19.267], [2.942, 7.645, 21.303], [0.325, 8.879, 15.501], [1.716, 2.646, 18.842], [8.192, 0.626, 21.306], [5.471, 7.637, 21.498], [9.307, 2.248, 19.7], [5.632, 2.507, 17.466], [0.219, 7.638, 21.503], [4.356, 2.384, 21.785], [6.942, 7.629, 22.889], [3.44, 4.14, 14.45], [4.392, 4.052, 17.362], [1.692, 0.638, 22.893], [8.241, 5.873, 23.259], [9.607, 2.383, 21.787], [4.804, 10.244, 10.462], [5.795, 2.382, 23.313], [2.987, 9.39, 23.263], [6.28, 5.884, 15.144], [4.193, 2.38, 19.499], [8.338, 4.306, 19.128], [1.452, 9.898, 16.898], [10.449, 1.982, 17.997], [3.361, 0.13, 17.498], [4.147, 7.575, 17.544], [7.787, 0.487, 19.274], [2.942, 4.137, 21.3], [2.992, 5.889, 23.254], [2.99, 2.392, 23.262], [9.609, 5.883, 21.787], [0.777, 1.195, 16.34], [8.38, 0.478, 14.219], [4.182, 5.847, 19.67], [9.605, 9.386, 21.79], [6.941, 0.629, 22.89], [7.266, 5.799, 18.286], [5.798, 5.882, 23.31], [4.359, 5.885, 21.781], [7.003, 2.858, 18.768], [0.221, 4.133, 21.502], [1.422, 7.969, 17.979], [0.966, 0.212, 18.717], [1.697, 4.136, 22.888], [4.355, 9.386, 21.788], [5.794, 9.382, 23.316], [2.942, 0.643, 21.306], [7.347, 2.205, 13.706], [2.2, 4.531, 12.166], [6.938, 8.373, 17.36], [3.851, 5.795, 15.736], [9.465, 9.098, 13.544], [8.816, 0.69, 17.578], [7.896, 8.192, 14.911], [9.311, 7.112, 17.335], [7.448, 10.33, 15.994], [2.756, 9.332, 15.178], [6.552, 7.215, 13.181], [4.202, 10.224, 13.111], [2.06, 5.045, 17.217], [5.278, 9.776, 15.674], [3.116, 7.088, 11.651], [1.773, 0.233, 11.916], [6.608, 9.227, 19.547], [1.876, 2.868, 15.419]]}, "notes_on_the_results": {"known_limit": "Where our DFT code holds a lanthanide's 4f shell in the core, it uses pslibrary's PAW files with an added f projector. That projector was set by agreement with VASP, so a repeat in VASP isn't wholly independent. "}, "run_times": ["melt and quench of 2 cells with the learned potential PET-MAD, 64 runs (162 atoms): 2,286 to 7,151 s each on 4 vCPUs (AMD EPYC, Intel Xeon).", "r²SCAN relaxation in our DFT code, 127 runs (162 atoms): 120 to 1,140 s each on 16 vCPUs (AMD EPYC, Intel Xeon).", "HSE06 single point in our DFT code, 4 runs (162 atoms): 818 to 1,476 s each on 16 vCPUs (Intel Xeon)."]}